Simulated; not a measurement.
{"fragment": "COOH", "formula": "CHO2", "face": "CoAl(110)", "about": "Part of a network of reactions for the thermal atomic layer deposition of CoAl on itself. The slab was cut from the crystal at rev-vdW-DF2's lattice (a = 2.839 Å), and is 6.2 Å thick, with its lowest 50% of atoms held and Al and Co outermost. It's the face that NiAl and RhAl have lowest in rev-vdW-DF2, and its surface energy is 5% above that of CoAl's own lowest, (210), at the middle of the film's range of chemical potentials. In rev-vdW-DF2's tests of this slab with Cl, CO and an adatom, a finer k-mesh than the energies' moved an energy of adsorption by up to 0.02 eV (0.8%), a wider cell (where the site was the same) by 0.006 eV (0.3%), and more held layers by 0.04 eV (1.9%), where the percentages are of those energies' mean size. The clean slab has no moment in rev-vdW-DF2, but r²SCAN+rVV10 has a magnetic state that is 41 meV an atom lower, which isn't used.", "method": "Plane-wave PAW DFT. rev-vdW-DF2 made the structures and vibrations, from starts that learned potentials proposed, and r²SCAN+rVV10, optB88-vdW and RPBE are single points on those structures. optB88-vdW is close kin to rev-vdW-DF2, so their agreement shows little, and RPBE has no dispersion, so it binds large fragments too weakly. A star marks what is adsorbed. Each fragment is alone in its cell on a clean face, where a film that grows is crowded and rough. Energies are electronic, with no zero-point energy unless they say so. The slab is Al32Co32, with its lowest 32 atoms held, in a cell of 0.91 nm² by 22.5 Å, with a dipole correction. Its k-mesh is 2×2 shifted for structures and 3×3 shifted for energies, which are extrapolated from a Gaussian smearing of 0.2 eV. Each energy had a search for lower electronic states. rev-vdW-DF2's also tested for a magnet, and the other methods have spin only where it found one. Free molecules and solids were relaxed in rev-vdW-DF2 too, in cells and meshes of their own, and each method has one cutoff for them and the slab. Atoms count as bonded within 1.22 times the sum of their covalent radii plus 0.1 Å, and hollows of different stacking aren't told apart. Wavenumbers are with the slab held still, so by the reduced mass the stretch of a bond to one of its atoms is too low, by up to about half where that atom is much the lighter.", "search": "The learned potential PET-MAD relaxed 112 starts, which were made by docking it at random sites. It then tried 64 changes to the lowest. Another learned potential relaxed 144 more starts. DFT relaxed 3 of the proposed structures.", "known_errors": ["Against 9 binding energies of H, O and small molecules on Ru, Rh and Ir, derived from measurements, the mean absolute error was 0.33 eV (29% of the mean size) in rev-vdW-DF2, 0.49 (43%) in r²SCAN+rVV10, 0.33 (29%) in optB88-vdW and 0.29 (25%) in RPBE. In rev-vdW-DF2, all of them were too strong. RPBE's error is mostly that of NH₃ and two alkanes, which it binds too weakly or not at all. In rev-vdW-DF2, 7 differences between them of over 0.2 eV (0.61 on average) were 25% off, and 100% had the right sign. So rev-vdW-DF2 missed our pass mark (0.2 eV and 25%, with differences under 50% off and 85% right in sign). Trends between faces are barely tested. No measured case had a halogen, a precursor or a large ligand, or was on Mo or a compound.", "A random 75 early fragments were searched again, about three times as hard and from another seed. In rev-vdW-DF2 that found a state over 0.1 eV lower (3% of a mean formation energy) in 6 of them, by at most 0.8 eV. The larger ones among them had had about 50 to 65 starts on PET-MAD, where later ones have 112."], "first_starts_that_became_something_else_on_PET-MAD": {"CO* + OH*": 18, "CO2* + H*": 1}, "formation_energy_eV": {"reaction": "2 H2O(g) + CH4(g) → COOH* + 3.5 H2(g)", "rev-vdW-DF2": 0.88, "r²SCAN+rVV10": 0.87, "optB88-vdW": 0.83, "RPBE": 1.8, "range": "0.97 eV, 89% of their mean size (0.05 eV without RPBE)", "signs": "agree"}, "in_rev-vdW-DF2": {"bonded": "O to 1 Al and 1 Co; C to 1 Al and 1 Co", "bonds_to_the_slab_Å": {"O1–Al(s)": [1.93], "O1–Co(s)": [2.17], "C2–Co(s)": [1.84], "C2–Al(s)": [2.49]}, "own_bonds_Å": {"O1–C2": 1.33, "C2–O3": 1.34, "O3–H4": 0.98}, "bader_charge_e": -0.81, "bader_charges_e": {"O1": -1.26, "C2": 0.97, "O3": -1.08, "H4": 0.57}, "work_function_eV": {"clean": 5.0, "with_it": 4.94}, "d_band_centre_of_the_bonded_atoms_when_clean_eV": -0.72, "largest_move_of_a_slab_atom_Å": 0.13, "wavenumbers_cm-1": "58 150 195 271 366 495 607 688 1046 1213 1293 3577", "poses_and_their_eV_above_it_on_the_structures_mesh": [["O to 1 Al and 1 Co; C to 1 Al and 1 Co", 0.0], ["O to 1 Al; C to 1 Al and 1 Co", 0.03], ["O to 1 Co; C to 1 Co", 0.14]], "structure_Å": "O1 0.00 0.00 1.53; C2 0.05 -1.33 1.50; O3 0.26 -1.83 2.72; H4 0.26 -2.81 2.63; Al(s) -1.18 0.27 0.03; Co(s) 1.38 0.09 -0.14; Co(s) -0.17 -2.15 -0.13"}, "run_times": ["a search for a fragment's poses with the learned potential PET-MAD (68 atoms): 347 s on 16 vCPUs (AMD EPYC).", "relaxations with a learned potential, and not DFT (68 atoms): 24 s on one shared H100.", "rev-vdW-DF2 relaxation of a slab, 4 runs (64 to 68 atoms): 17 to 63 s each on 16 vCPUs (AMD EPYC).", "rev-vdW-DF2 single point on a slab, with a search for lower electronic states, 4 runs (64 to 68 atoms): 11 to 423 s each on 16 vCPUs (AMD EPYC, Intel Xeon).", "r²SCAN+rVV10 single point on a slab, with a search for lower electronic states, 2 runs (64 to 68 atoms): 62 to 135 s each on 16 vCPUs (AMD EPYC).", "optB88-vdW single point on a slab, with a search for lower electronic states, 2 runs (64 to 68 atoms): 23 to 40 s each on 16 vCPUs (AMD EPYC).", "RPBE single point on a slab, with a search for lower electronic states, 2 runs (64 to 68 atoms): 15 to 39 s each on 16 vCPUs (AMD EPYC).", "rev-vdW-DF2 force constants of an adsorbate by finite differences in the DFT code (68 atoms): 357 s on 16 vCPUs (AMD EPYC)."]}